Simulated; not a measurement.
{"formula": "V2Pt9Zn", "space_group": "P4/mmm", "property": "relaxed structure and formation energy", "method": {"name": "r²SCAN", "program": "our DFT code", "known_error": "On magnetic metals in our tests, it missed measured formation enthalpies by 0.08 eV per atom and volumes by 2% on average. Its competing phases and elements may have used any of our builds. Put on one zero, their energies agreed within 0.13 meV per atom in nine of ten, but about one magnetic run in fifty ended in another state."}, "notes": ["A learned potential took the relaxation's first steps, and DFT finished it. No distortion of lower symmetry was looked for, except any that an order of spins or orbitals brings, so the crystal may be unstable against one.", "The values with spin–orbit coupling rest on a further run, with no atom moved and the spins started along c. All the others leave it out. In our tests on six compounds, our DFT code and VASP differed by 0.01 eV per atom on average in the coupling's effect on the formation energy.", "The hull is built from a list of measured and predicted phases of these elements, in the same method. Most of those were relaxed by a learned potential and then loosely by DFT, which in a few left the potential's cell as it was.", "In our tests the cohesive energies of 22 transition metals missed by 0.4 eV per atom on average, and a compound carries its elements' errors in proportion.", "The states at the Fermi level are averaged over about 0.1 eV.", "A label such as Pt1 counts that element's sites, in the structure's order.", "The formation energy is relative to bcc V, fcc Pt and hcp Zn.", "Our list of phases has no other structure of this formula, so none was compared.", "r²SCAN can give a metal moments that are too large, or that the real one lacks, and can choose the wrong order."], "structure": {"cell": {"a": 3.888, "c": 11.707}, "sites": [["V", "2g", 0, 0, 0.3278], ["Pt", "1c", 0.5, 0.5, 0], ["Pt", "2e", 0, 0.5, 0.5], ["Pt", "2h", 0.5, 0.5, 0.3344], ["Pt", "4i", 0, 0.5, 0.17], ["Zn", "1a", 0, 0, 0]], "relaxed_in": "r²SCAN", "before_relaxation": {"source": "a calculated one from the Alexandria database", "space_group": "P4/mmm", "cell": {"a": 3.917, "c": 11.788}, "sites": [["V", "2g", 0, 0, 0.3278], ["Pt", "1c", 0.5, 0.5, 0], ["Pt", "2e", 0, 0.5, 0.5], ["Pt", "2h", 0.5, 0.5, 0.3356], ["Pt", "4i", 0, 0.5, 0.1718], ["Zn", "1a", 0, 0, 0]]}}, "values": {"formation_energy_eV_per_atom": -0.507, "energy_above_hull_meV_per_atom": 0, "cohesive_energy_eV_per_atom": 5.67, "band_gap_eV": 0.0, "states_at_fermi_level_per_eV_per_atom": 0.71, "unenhanced_sommerfeld_coefficient_mJ_per_K2_per_mol_of_atoms": 1.67, "density_g_per_cm3": 18.05, "volume_Å3_per_atom": 14.75, "magnetic_order": "antiferromagnetic", "kind_of_order_is_decided_in_this_method": true, "net_moment_μB_per_formula_unit": 0.0, "formation_energy_with_spin_orbit_eV_per_atom": -0.489, "band_gap_with_spin_orbit_eV": 0.0, "states_at_fermi_level_with_spin_orbit_per_eV_per_atom": 0.71, "dimensions_of_bonding": 3, "is_polar": false, "nearest_neighbours_Å": {"V–Pt": 2.68, "Pt–Pt": 2.74, "Pt–Zn": 2.75}, "neighbours": {"V": "12 Pt (4 at 2.68, 4 at 2.75 and 4 at 2.80 Å) [cuboctahedron]", "Pt1": "4 Zn at 2.75 Å and 8 Pt at 2.78 Å [cuboctahedron]", "Pt2": "8 Pt (4 at 2.74 and 4 at 2.75 Å) and 4 V at 2.80 Å [cuboctahedron]", "Pt3": "8 Pt at 2.74 Å and 4 V at 2.75 Å [cuboctahedron]", "Pt4": "2 V at 2.68 Å, 8 Pt (2 at 2.74, 4 at 2.75 and 2 at 2.78 Å) and 2 Zn at 2.78 Å [cuboctahedron]", "Zn": "12 Pt (4 at 2.75 and 8 at 2.78 Å) [cuboctahedron]"}, "shortest_distances_of_other_pairs_Å": {"V–Zn": 3.84, "V–V": 3.89, "Zn–Zn": 3.89}, "lowest_mixture_of_other_formulas": [{"formula": "VPt6Zn", "space_group": "P4/mmm", "share_of_atoms": 0.667, "formation_energy_eV_per_atom": -0.496, "structure_is_from": "Alexandria"}, {"formula": "VPt3", "space_group": "Pm-3m", "share_of_atoms": 0.333, "formation_energy_eV_per_atom": -0.524, "structure_is_from": "the Materials Project"}], "energy_above_that_mixture_meV_per_atom": -1}, "notes_on_the_results": {"notes": ["The relaxed crystal is itself among the listed phases, one from Alexandria."]}, "run_times": {"relaxation_and_ground_state": ["The learned potential PET-OMat, first guess at the structure, which DFT may not use (12 atoms): 10 s on 4 vCPUs (AMD EPYC).", "Our DFT code, r²SCAN single point, 4 runs (12 atoms): from 11 s (256 k-points, light settings) to 28 s (256 k-points, spin-polarised, light settings) on 4 vCPUs (AMD EPYC), summing to 73 s.", "Our DFT code, r²SCAN single point, 12 runs (spin-polarised): from 13 s to 30 s (both of those: 24 atoms, 128 k-points, light settings) on 16 vCPUs (AMD EPYC), summing to 4.0 min.", "Our DFT code, r²SCAN relaxation (12 atoms, 200 k-points, spin-polarised, 5 steps): 14 s on 16 vCPUs (AMD EPYC).", "Our DFT code, r²SCAN single point with band energies (12 atoms, 486 k-points, bands at 126 k-points, spin-polarised): 42 s on 16 vCPUs (AMD EPYC).", "Our DFT code, r²SCAN single point with density of states (12 atoms, 128 k-points, 1,024-point k-mesh for the density of states, spin-polarised): 21 s on 16 vCPUs (AMD EPYC).", "Our DFT code, r²SCAN+SOC single point with density of states (12 atoms, 128 k-points, 1,024-point k-mesh for the density of states): 57 s on 16 vCPUs (AMD EPYC).", "Together these used 1.8 vCPU-hours."]}}